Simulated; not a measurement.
{"formula": "Pd8Bi2As", "space_group": "C2/m", "property": "electric field gradients and quadrupole couplings", "method": {"name": "r²SCAN", "program": "dft", "known_error": "In our tests on 74 crystals, 83 quadrupole couplings of various elements lay typically 10% from the measured ones, and within 25% four times in five, though small ones can be far off."}, "notes": ["The gradients are for atoms at rest. Vzz is the tensor's principal value of largest size. A coupling is the size of eQVzz/h, for the isotope's tabulated quadrupole moment Q (Stone, IAEA, INDC(NDS)-0833, 2021, and for Bi arXiv:2503.19488). A site's number counts its element's sites in the structure's order. The gradients are calculated with harder PAW data than usual, which can change the gradients at elements other than Bi by about a tenth.", "Spin–orbit coupling is left out, which can move the gradients at and beside Bi. In our tests it moved some heavy elements' by next to nothing, and Bi's in Bi₂Se₃ by over half."], "caution": "Some of these results are doubtful; see the notes after them.", "structure": {"cell": {"a": 14.985, "b": 4.458, "c": 5.763, "beta": 102.04}, "sites": [["Pd", "4i", 0.0842, 0, 0.4148], ["Pd", "4i", 0.1515, 0, 0.9127], ["Pd", "4i", 0.332, 0, 0.797], ["Pd", "4i", 0.4786, 0, 0.2328], ["Bi", "4i", 0.3017, 0, 0.3192], ["As", "2a", 0, 0, 0]], "relaxed_in": "r²SCAN", "starting_structure": "a calculated one from the Alexandria database"}, "values": {"sites": {"Pd1": {"Vzz_1e21_V_per_m2": null}, "Pd2": {"Vzz_1e21_V_per_m2": null}, "Pd3": {"Vzz_1e21_V_per_m2": null}, "Pd4": {"Vzz_1e21_V_per_m2": null}, "Bi": {"Vzz_1e21_V_per_m2": -11.5, "asymmetry": 0.72, "Vzz_axis": "towards a neighbouring Pd", "isotope": "209Bi", "quadrupole_coupling_size_MHz": 117, "highest_NQR_line_MHz": 18.7}, "As": {"Vzz_1e21_V_per_m2": 6.92, "asymmetry": 0.19, "isotope": "75As", "quadrupole_coupling_size_MHz": 52.0, "highest_NQR_line_MHz": 26.2}}}, "ground_state": {"method": "r²SCAN", "program": "dft", "energy_above_hull_meV_per_atom": 37, "magnetic_order": "none"}, "notes_on_the_results": {"notes": ["In 10²¹ V/m², Vzz comes out as +5.25 (asymmetry 0.04) at Pd1, +2.93 (asymmetry 0.37) at Pd2, +2.46 (asymmetry 0.44) at Pd3 and +2.97 (asymmetry 0.93) at Pd4. That isn't given as a value, since it's what is left of large parts that cancel, on which our codes have disagreed.", "By Löwdin's projections, Bi's p orbital along the axis of Vzz holds 1.06 electrons, and the two across it 1.04 each on average. These counts move charge from anions to cations, so they compare only between sites with like neighbours, and to about 0.03 electron. In our tests an imbalance of under 0.2 electron followed the gradient poorly.", "At As, a coarser mesh of k-points may change the gradient by up to a quarter, or by 0.04 × 10²¹ V/m² where it is small.", "Where the asymmetry is near 1, Vzz's sign and axis say little.", "The remaining notes are on the crystal's structure and ground state.", "Another structure of this formula, one built by analogy with a form of Pt₈In₂As, in space group P4/mmm, lies 31 meV per atom below the crystal."]}, "run_times": {"this_property": ["r²SCAN single point with electric field gradients, 2 runs (11 atoms, 800 eV cutoff): 75 s (540 k-points) and 2.2 min (1,152 k-points) on 16 vCPUs (Intel Xeon).", "r²SCAN single point (11 atoms, 540 k-points): 42 s on 16 vCPUs (Intel Xeon).", "Together these used 66 vCPU-minutes."]}}